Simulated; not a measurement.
{"formula": "Ba3SnP3", "space_group": "P2_1/c", "property": "self-trapping of a carrier as a small polaron", "of": {"carrier": "electron"}, "method": {"name": "r²SCAN+rVV10 supercell at one k-point, searched from several distortions in PBEsol, with the carrier's self-interaction avoided by taking its energy from an orbital of the distorted, neutral cell and its forces from a run with a twentieth of it, and corrected for the cell's size", "program": "VASP 6.6.1, with our DFT code for the permittivities, and pydefect 0.10.1 for the correction", "known_error": "In 34 cases in oxides and halides, of which only three were free holes, it agreed with measurement on whether a carrier traps itself."}, "notes": ["A starting distortion around a single atom was calculated for Sn and Ba, and for no other element. A lower state may have been missed, since the starting structures covered two of the three sites of Ba.", "The values leave out spin–orbit coupling."], "caution": "The crystal's structure or ground state is in some doubt; see the notes after the results.", "structure": {"cell": {"a": 8.819, "b": 12.697, "c": 8.625, "beta": 114.23}, "sites": [["Ba", "4e", 0.0001, 0.1648, 0.0088], ["Ba", "4e", 0.2321, 0.5696, 0.2016], ["Ba", "4e", 0.4396, 0.2053, 0.821], ["Sn", "4e", 0.3354, 0.5062, 0.8616], ["P", "4e", 0.1664, 0.1322, 0.433], ["P", "4e", 0.2574, 0.6972, 0.8749], ["P", "4e", 0.3407, 0.0314, 0.0806]], "relaxed_in": "r²SCAN+rVV10", "starting_structure": "a calculated one from the Materials Project"}, "values": {"trapping_energy_eV": 0.0}, "ground_state": {"method": "r²SCAN+rVV10", "program": "our DFT code", "energy_above_hull_meV_per_atom": 0, "magnetic_order": "none"}, "notes_on_the_results": {"notes": ["The supercell has 56 atoms, and its images lie 9.5 Å apart. In that cell, at one mean-value k-point, away from Γ, VASP relaxed five starting distortions with PBEsol, and then with r²SCAN+rVV10 the lowest that stayed localised and the likeliest that didn't. In r²SCAN+rVV10, at that k-point, the undistorted cell's lowest empty orbital is 48% on Ba, 32% on Sn and 20% on P, counting only what lies within spheres about the atoms, which would miss much of it if it is s-like. The electron's level is the energy of the lowest empty orbital of the distorted, neutral cell.", "A localised electron is only metastable, and costs 0.04 eV more than a free one at the conduction-band bottom. So the trapping energy is given as 0, though that cost is within this method's error. Its level lies 0.38 eV below that edge, and the distortion costs 0.42 eV.", "17% of its orbital is on one Sn, with 17% on another Sn and 18% in all on two P, up to 4.8 Å away. The first Sn's 3 bonds to P, of 2.49 to 2.53 Å, lengthen by 0.04 Å, and its bond to Sn, of 2.89 Å, lengthens by 0.03 Å.", "These energies already include pydefect's correction for the cell's small size, mostly for the ions' polarisation beyond it. It lowers the electron's energy by 0.10 eV and deepens its level by 0.20 eV, but those parts depend on the supercell, and only the totals belong to the crystal. The correction uses a high-frequency permittivity of 9.0 to 9.5 by axis, and a static permittivity of 21 to 28 by axis.", "The remaining notes are on the crystal's structure and ground state.", "At its size, the gap in r²SCAN+rVV10 is typically 20 to 40% too narrow, by our tests, and can be under half the real one."]}, "run_times": {"this_property": ["Our DFT code, r²SCAN single point (28 atoms, 12 k-points): 24 s on 4 vCPUs (AMD EPYC).", "Our DFT code, r²SCAN single point (28 atoms, 48 k-points): 22 s on 16 vCPUs (AMD EPYC).", "Our DFT code, r²SCAN single point with band energies, 3 runs (28 atoms, 12 k-points): from 11 s (bands at 10 k-points) to 31 s (bands at 49 k-points) on 16 vCPUs (AMD EPYC), summing to 57 s.", "Our DFT code, r²SCAN DFPT Γ-point phonons, permittivity and Born charges with their ground state (28 atoms, 32 k-points, further k-points of its own for the field's response): 6.4 min on 16 vCPUs (AMD EPYC).", "pydefect, finite-size charge corrections, 4 runs: 3 to 8 s each on 4 vCPUs (AMD EPYC), summing to 18 s."]}}